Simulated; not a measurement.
{"formula": "Ca2ScHfP4", "space_group": "P2/m", "property": "optical response and colour of a metal", "method": {"name": "r²SCAN", "program": "dft", "known_error": "In our tests on 21 metals, its reflectance near 633 nm missed the measured one by 4 percentage points in the median, but by 19 to 28 in copper, TiN and AuAl₂, and in an earlier test by 38 in VN."}, "notes": ["The spectrum is that of independent particles, without local fields or spin–orbit coupling. The free electrons' damping isn't calculated, but taken as 0.1 eV. The transitions between bands are smeared by 0.1 eV, and their lifetimes, which would smooth peaks and dips, are left out.", "A reflectance is a flat surface's at normal incidence, and the colour is that of its mirror reflection in daylight. They and ε are means over polarisations. The film is free-standing and has that mean ε, and the sunlight is AM1.5G. The sphere is far smaller than the wavelength, and a value for a range is a mean over photon energy.", "The lowest plasmon is taken as the first energy at which ε₁ rises through zero with an ε₂ under 2, or under 5 if that zero is sharp. The strongest peak of energy loss can lie far higher. Over 8 eV ε₁ often grazes zero, so the plasmon can be many eV wide, and another zero could have counted. Its energy hasn't been tested against measurement."], "values": {"unscreened_plasma_energy_of_free_electrons_eV": 3.04, "least_unscreened_plasma_energy_over_polarisations_eV": 2.33, "polarisation_of_plasmon_and_onset": "in the direction in which the crystal conducts best", "lowest_plasmon_eV": 16.68, "interband_onset_eV": null, "reflectance_percent": {"450 nm": 32, "550 nm": 36, "633 nm": 37, "650 nm": 37}, "permittivity_at_633_nm": {"ε1": 4.0, "ε2": 10}, "interband_ε2": {"0.5 eV": 18, "0.75 eV": 15, "1 eV": 6.8, "1.25 eV": 10, "1.5 eV": 12, "2 eV": 9.7, "3 eV": 5.3, "5 eV": 9.1}, "colour_CIELAB": {"L*": 67, "a*": -3, "b*": 4, "C*": 5}, "sunlight_absorbed_by_an_opaque_piece_percent": 61, "daylight_through_a_10_nm_film_percent": 42, "width_of_hyperbolic_range_eV": 0.0, "absorption_of_a_small_sphere_in_water_um2_per_um3": {"400 to 700 nm": 20, "700 to 1350 nm": 8.5}, "mean_interband_ε2_from_800_to_2500_nm": 12}, "structure": {"cell": {"a": 6.685, "b": 3.854, "c": 6.953, "beta": 108.61}, "sites": [["Ca", "1a", 0, 0, 0], ["Ca", "1e", 0.5, 0.5, 0], ["Sc", "1f", 0, 0.5, 0.5], ["Hf", "1g", 0.5, 0, 0.5], ["P", "2m", 0.2445, 0, 0.7212], ["P", "2n", 0.2633, 0.5, 0.2791]], "relaxed_in": "r²SCAN", "starting_structure": "a calculated one from the Alexandria database"}, "ground_state": {"method": "r²SCAN", "program": "dft", "energy_above_hull_meV_per_atom": 67, "magnetic_order": "none"}, "notes_on_the_results": {"notes": ["The free electrons' plasma energy is 3.04 eV (3.3 along a, 3.3 along b and 2.3 perpendicular to the ab plane). The plasmon is given for light polarised in the direction in which the crystal conducts best. That polarisation's ε₁ first rises through zero at 1.06 eV, but with an ε₂ of 6.1 that is too damped to count as a plasmon. The lowest zero that is sharp, or has little loss, is the plasmon at 16.68 eV.", "Up to 8 eV, the mean ε₂ of the transitions between bands has local peaks of 20 at 0.6 eV, 12 at 1.4 eV and 9.4 at 4.4 eV. For light polarised in the direction in which the crystal conducts best, the ε₂ of the transitions between bands is already over 1 at 0.3 eV, the lowest energy that is looked at, so no onset is given. A clear window, in which it stays under 1 just above the plasmon, is looked for only where the plasmon lies under 5 eV.", "At 633 nm, depending on the polarisation, the reflectance runs from 33 to 39%, a contrast of 6 points.", "Between 0.5 and 5 eV, a small sphere of it in water absorbs with its most prominent peak at 2.92 eV, where its cross-section for each volume is 28 μm² per μm³ and ε is 1.0 + 6.0i for the polarisation that absorbs most. By 5 eV that cross-section has risen further, to 40. The sphere's plasmon needs ε₁ near −3.5 and a small ε₂.", "From 5.70 eV to 6.95 eV, ε₁ is negative for one polarisation and positive for another, and that is the widest of several such stretches. But to count as hyperbolic it has to be larger in size than ε₂ in both, and no such range is 0.05 eV wide. Within that stretch it comes nearest at 5.83 eV, where ε is −0.89 + 8.4i along b and 0.81 + 8.0i at 3° from c."]}, "run_times": {"this_property": ["r²SCAN single point with independent-particle optics (8 atoms, 378 k-points, 108 bands, k·p interpolation between the k-points): 96 s on 4 vCPUs (AMD EPYC)."]}}